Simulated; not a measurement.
{"formula": "Y3Pt4Si2", "space_group": "C2/m", "property": "plasma frequency and Fermi velocity", "method": {"name": "r²SCAN", "program": "The DFT code and BoltzTraP2 26.3.1", "known_error": "In our tests on 28 metals, its plasma frequencies missed the measured ones by 13% in the median and were mostly too high, most of all in the magnets Fe and FeSn, at 1.7 and 2.6 times the measured."}, "notes": ["BoltzTraP2 interpolated the bands from 853 irreducible k-points. The sums over the Fermi surface are at 300 K, without spin–orbit coupling. The plasma frequency is Drude's, unscreened. All electrons are taken to have one mean free path λ, which isn't calculated. Correlations that make electrons heavier are left out."], "values": {"plasma_frequency_eV": 3.69, "rms_fermi_velocity_1e5_m_per_s": 4.82, "resistivity_times_mean_free_path_1e-16_ohm_m2": 18.4, "lowest_plasma_frequency_eV": 2.8, "highest_plasma_frequency_eV": 4.8, "resistivity_times_mean_free_path_along_best_axis_1e-16_ohm_m2": 11.8, "resistivity_times_mean_free_path_along_worst_axis_1e-16_ohm_m2": 27.6}, "structure": {"cell": {"a": 10.348, "b": 4.295, "c": 8.451, "beta": 112.17}, "sites": [["Y", "2a", 0, 0, 0], ["Y", "4i", 0.3639, 0, 0.3091], ["Pt", "4i", 0.0989, 0, 0.4129], ["Pt", "4i", 0.282, 0, 0.9201], ["Si", "4i", 0.3385, 0, 0.6704]], "relaxed_in": "r²SCAN", "starting_structure": "a calculated one from the Alexandria database"}, "ground_state": {"method": "r²SCAN", "program": "dft", "energy_above_hull_meV_per_atom": 32, "magnetic_order": "none"}, "notes_on_the_results": {"notes": ["The plasma frequency is 4.80 eV along b, 3.15 at 5° from [10−1] and 2.80 at 8° from [101], with a root mean square of 3.69. On their own k-mesh, these sums have 0.43 states per eV and atom at the Fermi level.", "The resistivity times λ is 11.8 × 10⁻¹⁶ Ω m² along b, 23.9 at 17° from a and 27.6 at 17° from the normal to the ab plane, with a harmonic mean of 18.4."]}, "run_times": {"this_property": ["r²SCAN single point with band energies, 5 runs (9 atoms, 288 k-points): from 11 s (bands at 134 k-points) to 27 s (bands at 853 k-points) on 16 vCPUs (AMD EPYC), summing to 88 s.", "BoltzTraP2, band interpolation and Boltzmann transport, 3 runs (9 atoms, 5 bands): from 4 s (134 irreducible k-points) to 6 s (853 irreducible k-points) on 4 vCPUs (AMD EPYC), summing to 15 s.", "Together these used 24 vCPU-minutes."]}}